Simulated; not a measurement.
{"formula": "CaNi2(AsO4)2", "space_group": "R-3", "property": "relaxed structure and formation energy", "method": {"name": "r²SCAN+U (U = 2.4 eV on Ni)", "program": "dft", "known_error": "On oxides and halides with a U in our tests, it missed measured formation enthalpies by 0.03 eV per atom and volumes by 1% on average. Its competing phases and elements may have used any of our builds. Put on one zero, their energies agreed within 0.13 meV per atom in nine of ten, but about one magnetic run in fifty ended in another state."}, "notes": ["A learned potential took the relaxation's first steps, and DFT finished it. No distortion of lower symmetry was looked for, except any that an order of spins or orbitals brings, so the crystal may be unstable against one.", "The hull is built from a list of measured and predicted phases of these elements, in the same method. Most of those were relaxed by a learned potential and then loosely by DFT, which in a few left the potential's cell as it was.", "The energies of the metals with a U, and of O₂, F₂ and Cl₂, each have a shift that is fitted to measured formation enthalpies.", "A label such as O1 counts that element's sites, in the structure's order.", "The formation energy is relative to fcc Ca, Ni's fitted energy, black As (not its usual form) and O₂'s fitted energy.", "Our list of phases has no other structure of this formula, so none was compared.", "Its gap is called direct or indirect in the zone of the magnetic cell, which is twice as large as the crystal's primitive cell and folds its bands.", "In our tests on oxides of divalent Mn or Ni, the gap in r²SCAN with a U was mostly too narrow, by up to 1.8 eV.", "r²SCAN+U can choose the wrong magnetic order, or give one to a crystal that really has none."], "values": {"formation_energy_eV_per_atom": -1.748, "energy_above_hull_meV_per_atom": 61, "band_gap_eV": 3.68, "gap_is_direct": true, "least_direct_gap_eV": 3.68, "density_g_per_cm3": 4.83, "volume_Å3_per_atom": 11.51, "magnetic_order": "antiferromagnetic", "kind_of_order_is_decided_in_this_method": true, "net_moment_μB_per_formula_unit": 0.0, "dimensions_of_bonding": 3, "is_polar": false, "nearest_neighbours_Å": {"As–O": 1.65, "Ni–O": 2.05, "Ca–O": 2.83}, "neighbours": {"Ca": "12 O (6 at 2.83 and 6 at 2.85 Å) [CaO₁₂ cuboctahedron]", "Ni": "6 O (3 at 2.05 and 3 at 2.06 Å) [NiO₆ octahedron, angles 84 to 93°]", "As": "4 O (1 at 1.65 and 3 at 1.71 Å) [AsO₄ tetrahedron]", "O1": "1 As at 1.65 Å and 3 Ca at 2.85 Å", "O2": "1 As at 1.71 Å, 2 Ni at 2.05 and 2.06 Å and 1 Ca at 2.83 Å"}, "shortest_distances_of_other_pairs_Å": {"Ni–Ni": 2.85, "Ca–Ni": 3.66}, "lowest_mixture_of_other_formulas": [{"formula": "Ca2As2O7", "space_group": "P-1", "share_of_atoms": 0.423, "formation_energy_eV_per_atom": -2.371, "structure_is_by_analogy": true}, {"formula": "Ni3(AsO4)2", "space_group": "Cmce", "share_of_atoms": 0.312, "formation_energy_eV_per_atom": -1.414, "structure_is_from": "the Materials Project"}, {"formula": "Ni17O4(AsO6)2(AsO4)4", "space_group": "P2_1/c", "share_of_atoms": 0.264, "formation_energy_eV_per_atom": -1.373, "structure_is_from": "the Materials Project"}], "energy_above_that_mixture_meV_per_atom": 61}, "structure": {"cell": {"a": 4.922, "c": 21.393}, "sites": [["Ca", "3a", 0, 0, 0], ["Ni", "6c", 0, 0, 0.1713], ["As", "6c", 0, 0, 0.4179], ["O", "6c", 0, 0, 0.3407], ["O", "18f", 0.0133, 0.3277, 0.1099]], "relaxed_in": "r²SCAN+U (U = 2.4 eV on Ni)", "before_relaxation": {"source": "a calculated one from the Open Quantum Materials Database", "space_group": "R-3", "cell": {"a": 4.91, "c": 21.172}, "sites": [["Ca", "3a", 0, 0, 0], ["Ni", "6c", 0, 0, 0.1716], ["As", "6c", 0, 0, 0.417], ["O", "6c", 0, 0, 0.3377], ["O", "18f", 0.008, 0.3216, 0.1094]]}}, "notes_on_the_results": {"notes": ["Through its 12 O, Ca shares faces with 2 Ni, edges with 6 Ca and 6 As, and corners with 6 Ni. Through its 6 O, Ni shares a face with 1 Ca, edges with 3 Ni, and corners with 3 Ca and 6 As. Through its 4 O, As shares edges with 3 Ca, and corners with 6 Ni.", "Occupations of the d shells' natural orbitals, out of 1 for each spin, with U = 2.4 eV on Ni: Ni, majority 1.00 × 3, 0.99 × 2 and minority 1.00 × 3, 0.14 × 2."]}, "run_times": {"relaxation_and_ground_state": ["The learned potential PET-OMat, first guess at the structure, which DFT may not use (13 atoms): 8 s on 4 vCPUs (AMD EPYC).", "r²SCAN+U single point, 9 runs: from 6 s (13 atoms, 49 k-points, light settings) to 12 s (26 atoms, 25 k-points, spin-polarised, light settings) on 4 vCPUs (AMD EPYC), summing to 91 s.", "r²SCAN+U single point, 6 runs (spin-polarised): from 6 s (26 atoms, 24 k-points, light settings) to 26 s (26 atoms, 128 k-points) on 16 vCPUs (AMD EPYC), summing to 69 s.", "r²SCAN+U relaxation (13 atoms, 81 k-points, spin-polarised, 6 steps): 11 s on 16 vCPUs (AMD EPYC).", "r²SCAN+U single point with band energies, 2 runs (26 atoms, 128 k-points, spin-polarised): 28 s (bands at 7 k-points) and 70 s (bands at 154 k-points) on 16 vCPUs (AMD EPYC).", "Together these used 54 vCPU-minutes."]}}